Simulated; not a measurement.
{"kind": "a ferroelectric domain wall's energy and its barrier to moving", "material": "ZrO₂", "phase": "the polar orthorhombic phase (Pca2₁), with its long axis a, its polar and spacer layers of oxygen stacked along b, and its polar axis c. Its non-polar parent is taken as the cubic fluorite", "condition": "a bulk crystal strained across its polar axis, by 0% along a and −3% along b, with c relaxed, as in a film", "wall": "180° wall on (100), with the tetragonal pattern reversed and the polar layers in register", "domains": "B is A under the operation (a,b,−c) about a cation's site of the cubic fluorite. The tetragonal pattern is the oxygen columns' alternating shift along a.", "route": "As the wall moves, the threefold oxygens pass through the cations' plane, into the next tetrahedron along c.", "method": "Plane-wave PAW DFT at 0 K, with no applied field and no zero-point energy, in our DFT code, whose builds are named with the runs below. The main method is r²SCAN+rVV10, on whose forces the structures were relaxed. The periodic cell has 120 sites and two walls, and is 53 Å long. Its first two vectors are the single domain's, and its third was free, under that domain's own stress, so that the energies are enthalpies. The two domains were joined at a plane and relaxed, from 1 start. The learned potential PET-MAD then relaxed 15 shaken or shifted copies of one wall, and DFT tried 2 of the other forms that it found. The step is a climbing elastic band of 7 images, on which one wall moves by 2.64 Å to its next like place, everywhere at once. PET-MAD relaxed 4 starting paths, and DFT 1 of them, with steps that the potential proposed. For those starts and steps, a rough term for long-range electric fields was added to the potential. All that was done again in r²SCAN and PBEsol, each from its own relaxed crystal. The values in LDA and HSE06 are single points on the main method's structures, stretched to each one's own lattice, which tend to agree better than separate relaxations would. Our DFT code's energies are on a 4×4×1 k-mesh through Γ, where the relaxations had it shifted, at a cutoff of 540 eV (510 in HSE06). Its search for lower electronic states was on for each of those points, which were closed shells, without spin. A real wall moves far more easily, by small nuclei and with the help of heat.", "numerical_checks": "In a few early wurtzites and PbTiO₃, VASP's wall energies and barriers on the same structures lay within 3% of these. In 19 walls a search three times as wide changed no energy by over 0.1%, and lowered no barrier by over 3.4 mJ/m² (7%). In short cells of 17 wurtzites and PbTiO₃ the RPA's wall energies lay 3 to 14% over r²SCAN's, and its barriers within 9%. In AgI, CuI and CuBr its energies were 25 to 290% higher, and its barriers up to 41%. In nine fluorites its energies lay within 3%, but for the Pbca wall's, which were about 10 mJ/m² (35 to 71%) lower, and its barriers were up to 54% higher. In longer cells GaN's values moved by under 1%, and the energy and barrier of PbTiO₃'s 90° wall by 1.5 and 11%.", "series": ["The 180° wall on (100), with the tetragonal pattern reversed and the polar layers in register, moving so that the threefold oxygens pass through the cations' plane, into the next tetrahedron along c, in bulk ZrO₂ that is strained across its polar axis, changing the strain along b"], "lab_check": "No measured wall energy, barrier or binding energy was found for HfO₂ or ZrO₂, so these values are unchecked. Of the first twelve 180° walls calculated in Hf₀.₅Zr₀.₅O₂, the main method's lowest is the one that is locally Pbca, which is the one that has been imaged (PMC8814215). That is a weak test, since earlier calculations agree. A preprint's line scans find more La at two of HfO₂'s walls than in the domains (arXiv:2603.15041), and our mark, set beforehand, was that La paired with a vacancy binds by over 0.05 eV at more than half of the walls. It does so at four of the six that were calculated, one of them by only 0.07 eV, and the other two give no binding, since the vacancy hops. That too is weak, as it tests only a sign, and our rule for telling a hop was settled after those runs.", "wall_energy_mJ_per_m2": {"r²SCAN+rVV10": 152.4, "r²SCAN": 172.1, "PBEsol": 154.3, "LDA": 155.7, "HSE06": 194.7}, "energy_of_the_higher_form_that_the_plain_join_relaxed_to_mJ_per_m2": {"r²SCAN+rVV10": 183.5, "LDA": 194.8, "HSE06": 227.5}, "barrier_to_one_step_mJ_per_m2": {"r²SCAN+rVV10": 33.9, "r²SCAN": 31.2, "PBEsol": 37.3, "LDA": 44.6, "HSE06": 36.8}, "agreement": "The methods agree on the sign of the wall's energy, and span 22% of the largest value. The methods agree on the sign of the barrier, and span 30% of the largest value.", "frame": "The wall lies in the xy plane, with the domain A above it and B below, and a step moves it upwards, so that B grows. From the non-polar parent, A's cations are shifted against its anions towards +x, and B's towards −x, and at a 90° wall both towards +z as well. A row is a line of atoms along x.", "in_r²SCAN+rVV10": {"single_domain": {"lattice_Å": {"a": 5.271, "b": 4.909, "c": 5.136}, "tensile_stress_GPa": {"a": -3.7, "b": -10.0, "c": 0.0}, "change_of_polarisation_as_the_wall_passes_by_Berry_phases_µC_per_cm2": 126.9}, "expansion_across_the_wall_pm": -4, "offset_of_A's_cation_lattice_from_B's_along_x_and_y_pm": [-16, 0], "rows_across_the_wall": {"columns": "element, height above the wall (Å), shift along x (Å) from the middle of its four cations in the cubic parent", "rows": ["O -7.9 0.629", "O -7.9 -0.006", "O -5.3 0.639", "O -5.3 -0.009", "O -2.6 0.691", "O -2.6 -0.025", "O 0.0 -1.284", "O 0.0 0.000", "O 2.6 -0.691", "O 2.6 0.025", "O 5.3 -0.639", "O 5.3 0.009", "O 7.9 -0.630", "O 7.9 0.006"]}, "bonds_and_charges": {"about": "An ion's neighbours are the counter-ions within 1.27 times the mean of its three shortest bonds.", "in_a_domain": {"Zr": {"ions_by_number_of_neighbours": {"7": 4}, "shortest_mean_longest_bond_Å": [2.013, 2.149, 2.222], "least_and_most_Bader_charge": [2.69, 2.69]}, "O": {"least_and_most_Bader_charge": [-1.35, -1.34]}}, "within_2.9_Å_of_the_wall": {"O": {"least_and_most_Bader_charge": [-1.36, -1.32]}, "Zr": {"ions_by_number_of_neighbours": {"7": 4}, "shortest_mean_longest_bond_Å": [2.001, 2.161, 2.36], "least_and_most_Bader_charge": [2.68, 2.68]}}, "the_same_at_the_top_of_the_step": {"Zr": {"ions_by_number_of_neighbours": {"7": 4}, "shortest_mean_longest_bond_Å": [1.991, 2.167, 2.596], "least_and_most_Bader_charge": [2.67, 2.68]}, "O": {"least_and_most_Bader_charge": [-1.35, -1.32]}}}, "step": {"wall's_area_in_the_cell_Å2": 25.2, "images'_energies_meV": [0, 23, 48, 53, 51, 53, 48, 23, 0], "share_of_the_step's_dipole_by_formal_charges": [0.0, 0.15, 0.28, 0.38, 0.5, 0.62, 0.72, 0.85, 1.0], "furthest_move": "O, by 0.72 Å", "order": "The cell's 2 moving rows go partly out of step.", "field_that_would_tilt_every_image_below_the_start_to_first_order_MV_per_cm": 3.2}}, "in_r²SCAN": {"lattice_Å": {"a": 5.286, "b": 4.92, "c": 5.15}, "tensile_stress_GPa": {"a": -3.5, "b": -10.0, "c": 0.0}, "change_of_polarisation_as_the_wall_passes_by_Berry_phases_µC_per_cm2": 129.9}, "in_PBEsol": {"lattice_Å": {"a": 5.256, "b": 4.899, "c": 5.125}, "tensile_stress_GPa": {"a": -3.6, "b": -9.6, "c": 0.0}, "change_of_polarisation_as_the_wall_passes_by_Berry_phases_µC_per_cm2": 127.3}, "band_edges": {"about": "On the k-mesh, with the potentials lined up in the middles of the domains.", "r²SCAN+rVV10": {"gap_of_a_single_domain_eV": 4.325, "gap_of_the_cell_with_walls_eV": 4.167, "shifts_of_its_valence_and_conduction_edges_eV": [0.11, -0.04]}, "HSE06": {"gap_of_a_single_domain_eV": 5.441, "gap_of_the_cell_with_walls_eV": 5.284, "shifts_of_its_valence_and_conduction_edges_eV": [0.11, -0.05]}}, "structure_in_r²SCAN+rVV10": {"about": "The atoms within 5.5 Å of the plane where the domains were joined, in Å.", "cell": [[5.136, 0.0, 0.0], [0.0, 4.909, 0.0], [-0.064, -0.072, 52.639]], "atoms": ["Zr 0.076 -0.093 -5.071", "Zr 2.641 2.560 -5.425", "O 1.352 3.462 -3.869", "O 3.922 3.467 -4.003", "O -0.562 0.846 -3.262", "O 1.995 0.851 -4.580", "Zr 0.083 2.562 -2.438", "Zr 2.645 -0.095 -2.790", "O 1.346 3.932 -1.262", "O 3.917 3.892 -1.367", "O -0.468 1.659 -0.574", "O 2.026 1.638 -1.963", "Zr 0.114 -0.108 0.178", "Zr 2.646 2.553 -0.160", "O 1.276 3.269 1.320", "O 3.844 3.591 1.320", "O 0.264 0.722 2.075", "O 2.289 0.722 0.565", "Zr -0.093 2.553 2.801", "Zr 2.439 -0.108 2.463", "O 1.207 3.932 3.902", "O 3.772 3.893 4.007", "O 0.527 1.639 4.604", "O 3.021 1.659 3.214", "Zr -0.092 -0.094 5.431", "Zr 2.470 2.563 5.079"]}, "run_times": ["r²SCAN+rVV10 relaxation of the unit cell in our DFT code, with starts or steps proposed by the learned potential PET-MAD, and its Berry phases, 2 runs (12 atoms): 42 to 179 s each on 8 vCPUs (AMD EPYC, Intel Xeon).", "r²SCAN+rVV10 relaxations and elastic bands of a clean wall in our DFT code, with starts or steps proposed by the learned potential PET-MAD and a rough term for long-range fields (120 atoms): 1,604 s on 16 vCPUs (AMD EPYC).", "r²SCAN+rVV10 single points in our DFT code, with a search for lower electronic states (120 atoms): 846 s on 16 vCPUs (AMD EPYC).", "LDA relaxation of the unit cell in our DFT code, with starts or steps proposed by the learned potential PET-MAD, and its Berry phases, 2 runs (12 atoms): 42 to 48 s each on 8 vCPUs (AMD EPYC).", "LDA single points in our DFT code, with a search for lower electronic states (120 atoms): 142 s on 16 vCPUs (AMD EPYC).", "HSE06 relaxation of the unit cell in our DFT code, with starts or steps proposed by the learned potential PET-MAD, 2 runs (12 atoms): 51 to 54 s each on 8 vCPUs (AMD EPYC).", "HSE06 single points in our DFT code, with a search for lower electronic states (120 atoms): 4,227 s on 32 vCPUs (Intel Xeon).", "r²SCAN relaxation of the unit cell in our DFT code, with starts or steps proposed by the learned potential PET-MAD, and its Berry phases, 2 runs (12 atoms): 49 to 162 s each on 8 vCPUs (AMD EPYC, Intel Xeon).", "r²SCAN relaxations and elastic bands of a clean wall in our DFT code, with starts or steps proposed by the learned potential PET-MAD and a rough term for long-range fields (120 atoms): 4,699 s on 16 vCPUs (Intel Xeon).", "r²SCAN single points in our DFT code, with a search for lower electronic states (120 atoms): 589 s on 16 vCPUs (AMD EPYC).", "PBEsol relaxation of the unit cell in our DFT code, with starts or steps proposed by the learned potential PET-MAD, and its Berry phases, 2 runs (12 atoms): 51 to 200 s each on 8 vCPUs (AMD EPYC, Intel Xeon).", "PBEsol relaxations and elastic bands of a clean wall in our DFT code, with starts or steps proposed by the learned potential PET-MAD and a rough term for long-range fields (120 atoms): 4,338 s on 16 vCPUs (Intel Xeon).", "PBEsol single points in our DFT code, with a search for lower electronic states (120 atoms): 217 s on 16 vCPUs (Intel Xeon)."]}